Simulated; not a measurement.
{"material": "amorphous Bi₅₉Nb₄₁ oxide", "family": "optical oxide films and glasses", "design": {"base": "Bi", "second": "Nb", "second_percent": 41, "third": null, "third_percent": 0, "fourth": null, "fourth_percent": 0}, "nominal_atomic_percent": {"Bi": 20.27, "Nb": 14.09, "O": 65.64}, "method": "One cell of this glass, which learned potentials quenched from the melt and DFT then relaxed. One cell's values scatter about the glass's. Springs kept the hot anions from pairing. So fast a quench leaves more disorder than a real glass has, and the composition may really crystallise or unmix. VASP then calculated the cells in r²SCAN+rVV10 at one k-point, without spin. A cell counts as relaxed if no force is over 0.15 eV/Å. A learned potential proposes how the ions follow a strain or a field, and directions in which it slides are pinned. That can leave one cell's modulus a fifth too high. The moduli are Voigt's averages, an upper bound. Neighbours are counted within 1.32 times the cation's usual distance to its three nearest anions, and their means are over the cations. The mean bond length averages each kind of bond's median. The formation energy is from the elements' crystals and molecules, whose runs had their own cutoff and k-meshes, with no correction. The electrons' responses are plain r²SCAN's. The spectrum is of independent electrons on a finer mesh, with the empty bands raised by HSE06's shift. Tauc's line is fitted where α is 30,000 to 200,000 per cm, and no gap is given where it ends well below the cells' lowest transitions. The index is at 633 nm, from ε∞ in a finite field, with that spectrum's dispersion.", "check_against_measurements": {"summary": "Against measurements on dense films and bulk glasses of oxides and oxynitrides, this method's mean error, and its root-mean-square error in a change, were: density 1% low and 5% (45 cases); Young's modulus 18% low and 21% (29 cases); index 1% high and 3% (34 cases); dielectric constant κ 3% low and 37% (76 cases); Tauc gap 13% low and 23% (31 cases, and 1 with no value). Over amorphous materials of all sorts, they were 1% high and 2% for 50 bond lengths, and 1% high and 13% for 53 coordination numbers. No formation energy or thermal conductivity was compared.", "properties": {"density": {"bar": "met", "least_change_taken_as_resolved": "12%"}, "Young's modulus": {"bar": "missed, with an error in a change of 21% (23% among films), against a bar of 11% and 64% for predicting no change", "least_change_taken_as_resolved": "26%"}, "refractive index": {"bar": "missed, with an error in a change of 4.1% among films, against a bar of 3.5% and 19% for predicting no change", "least_change_taken_as_resolved": "7%"}, "dielectric constant κ": {"bar": "missed, with an error in a change of 37% (45% among films), against a bar of 15% and 90% for predicting no change", "least_change_taken_as_resolved": "57%"}, "Tauc gap": {"bar": "missed, with an error in a change of 23%, against a bar of 9% and 39% for predicting no change", "least_change_taken_as_resolved": "26%"}, "mean bond length": {"bar": "missed, with an error in a change of 2.7% among films, against a bar of 2% and 22% for predicting no change", "least_change_taken_as_resolved": "4%"}, "mean coordination number": {"bar": "missed, with an error in a change of 13% (15% among films), against a bar of 10% and 69% for predicting no change", "least_change_taken_as_resolved": "17%"}}}, "atoms_in_the_cell": {"Bi": 20, "Nb": 14, "O": 65}, "density_g_per_cm3": 6.989, "youngs_modulus_gpa": 65.245, "mean_coordination": 5.647, "mean_bond_length_angstrom": 2.188, "formation_energy_ev_per_atom": -2.12, "bulk_modulus_gpa": 49.008, "shear_modulus_gpa": 25.524, "failures": [], "structure_from_the_learned_potential": {"cubic_cell_side_angstrom": 11.655, "positions_angstrom": {"Bi": [[10.424, 11.636, 0.8], [4.124, 6.764, 10.861], [9.325, 4.839, 3.23], [2.987, 3.15, 5.559], [4.068, 9.501, 1.141], [7.178, 7.788, 1.882], [1.299, 9.621, 10.477], [0.497, 4.469, 0.107], [5.005, 0.627, 2.857], [6.755, 4.207, 1.005], [2.105, 6.95, 2.925], [3.991, 6.973, 6.911], [1.073, 10.689, 3.338], [0.016, 1.722, 8.488], [5.093, 9.983, 8.438], [5.389, 3.062, 8.955], [11.218, 7.029, 8.646], [9.139, 3.56, 6.8], [8.12, 7.154, 6.695], [2.84, 0.902, 11.464]], "Nb": [[8.868, 9.252, 10.412], [6.92, 0.222, 10.88], [10.551, 8.103, 1.338], [1.691, 9.733, 6.905], [6.099, 5.409, 4.748], [8.53, 6.111, 10.4], [6.754, 9.869, 5.253], [11.358, 2.49, 4.476], [2.142, 4.317, 8.913], [5.884, 1.658, 5.917], [0.517, 6.019, 5.828], [8.684, 0.884, 3.865], [9.223, 3.006, 10.855], [3.397, 3.702, 1.872]], "O": [[1.458, 7.912, 7.134], [7.679, 7.703, 9.861], [0.736, 5.377, 7.839], [8.486, 0.493, 2.136], [7.058, 5.145, 3.016], [2.364, 5.745, 5.653], [8.947, 11.295, 10.933], [5.49, 8.057, 0.389], [4.237, 8.069, 8.988], [4.226, 1.434, 4.719], [11.328, 4.417, 5.348], [7.659, 1.95, 11.352], [11.399, 3.362, 2.901], [3.354, 10.424, 10.919], [10.646, 7.044, 6.602], [6.106, 11.536, 6.348], [3.65, 5.229, 8.113], [0.934, 11.549, 11.33], [5.693, 1.039, 9.695], [1.675, 2.855, 7.695], [9.612, 2.628, 9.056], [11.118, 9.485, 2.481], [9.307, 5.895, 8.634], [5.853, 11.355, 0.581], [7.623, 8.24, 4.852], [9.352, 7.056, 2.34], [4.546, 2.203, 7.231], [1.39, 1.841, 4.823], [3.895, 5.312, 1.173], [3.034, 0.305, 1.841], [5.364, 3.783, 5.104], [7.297, 2.449, 6.914], [0.816, 10.32, 5.388], [3.494, 9.91, 6.778], [2.389, 9.04, 3.063], [2.705, 4.061, 3.493], [2.775, 7.997, 0.268], [5.604, 10.024, 3.89], [7.614, 4.388, 10.354], [7.483, 6.193, 0.51], [10.714, 2.072, 6.587], [8.714, 3.691, 1.432], [9.904, 7.33, 11.092], [10.562, 2.027, 0.0], [6.067, 6.148, 6.616], [0.395, 6.997, 1.412], [0.449, 7.009, 4.228], [2.058, 2.956, 0.799], [1.193, 10.625, 8.481], [10.643, 0.762, 3.855], [9.885, 9.124, 8.934], [6.858, 1.557, 4.192], [10.065, 4.751, 10.983], [4.913, 2.593, 1.87], [7.108, 10.226, 9.84], [8.185, 5.461, 5.338], [3.507, 3.227, 9.858], [0.646, 3.329, 9.945], [4.787, 6.484, 4.159], [8.507, 9.005, 0.802], [1.832, 5.585, 10.398], [10.791, 9.563, 11.489], [8.319, 10.973, 4.845], [9.184, 2.804, 4.549], [6.21, 8.985, 6.939]]}}, "structure_relaxed_by_dft": {"cubic_cell_side_angstrom": 11.571, "positions_angstrom": {"Bi": [[10.278, 0.056, 0.754], [4.182, 6.781, 10.773], [9.317, 4.889, 3.194], [2.995, 3.083, 5.588], [3.99, 9.59, 1.11], [7.0, 7.761, 1.917], [1.272, 9.565, 10.389], [0.336, 4.134, 0.22], [5.018, 0.611, 2.86], [6.692, 4.121, 1.051], [1.934, 7.027, 2.537], [4.117, 6.828, 6.862], [1.014, 10.823, 3.314], [0.07, 1.524, 8.338], [5.063, 9.942, 8.309], [5.369, 3.289, 8.805], [11.161, 6.792, 8.678], [9.175, 3.538, 6.734], [8.148, 7.119, 6.823], [2.751, 1.023, 11.306]], "Nb": [[8.735, 9.214, 10.264], [6.825, 0.285, 10.738], [10.286, 8.217, 1.354], [1.684, 9.594, 6.825], [6.213, 5.274, 4.888], [8.341, 6.105, 10.331], [6.791, 9.73, 5.198], [11.335, 2.505, 4.365], [2.127, 4.186, 8.969], [5.878, 1.586, 5.951], [0.581, 6.003, 5.759], [8.633, 0.877, 3.846], [9.104, 3.017, 10.659], [3.42, 3.752, 1.954]], "O": [[1.358, 7.799, 7.174], [7.5, 7.634, 9.651], [0.727, 5.169, 7.849], [8.334, 0.467, 2.131], [7.024, 5.082, 3.074], [2.404, 5.692, 5.754], [8.851, 11.264, 10.721], [5.436, 8.149, 0.298], [4.178, 8.033, 8.935], [4.208, 1.332, 4.761], [11.359, 4.344, 5.296], [7.629, 1.948, 11.343], [11.317, 3.436, 2.787], [3.265, 10.388, 10.776], [10.571, 6.87, 6.616], [6.121, 11.369, 6.389], [3.69, 5.003, 8.073], [0.833, 11.502, 11.256], [5.754, 1.168, 9.524], [1.748, 2.684, 7.661], [9.545, 2.48, 8.932], [10.921, 9.579, 2.466], [9.102, 5.798, 8.522], [5.688, 11.395, 0.507], [7.687, 8.168, 4.795], [9.148, 7.068, 2.342], [4.522, 2.149, 7.214], [1.432, 1.773, 4.608], [4.041, 5.303, 1.209], [3.026, 0.328, 1.775], [5.324, 3.695, 5.172], [7.279, 2.473, 6.87], [0.785, 10.213, 5.334], [3.48, 9.689, 6.594], [2.225, 9.096, 2.785], [2.708, 4.167, 3.546], [2.716, 7.941, 0.276], [5.689, 9.906, 3.778], [7.493, 4.303, 10.287], [7.238, 6.179, 0.446], [10.727, 1.98, 6.418], [8.734, 3.803, 1.382], [9.649, 7.33, 11.005], [10.494, 2.182, 0.044], [6.181, 5.894, 6.845], [0.194, 7.065, 1.252], [0.459, 6.913, 4.137], [2.084, 2.895, 0.939], [1.295, 10.584, 8.383], [10.608, 0.787, 3.679], [9.754, 9.04, 8.806], [6.809, 1.532, 4.198], [9.98, 4.746, 10.704], [4.928, 2.649, 2.064], [6.977, 10.157, 9.715], [8.213, 5.399, 5.404], [3.59, 3.22, 9.956], [0.811, 2.981, 9.986], [4.971, 6.523, 4.513], [8.336, 9.028, 0.821], [1.714, 5.395, 10.386], [10.594, 9.543, 11.375], [8.338, 10.909, 4.88], [9.153, 2.797, 4.479], [6.176, 8.817, 6.865]]}}, "run_times": ["melt and quench on the learned potential PET-MAD-S 1.6 (with VASP's single points, to correct its pressure), 6 runs (99 atoms): 8,045 to 10,615 s each on 4 vCPUs (AMD EPYC).", "r²SCAN+rVV10 relaxation in VASP, 6 runs (99 atoms): 715 to 6,646 s each on 16 vCPUs (AMD EPYC, Intel Xeon).", "r²SCAN response to a field in VASP, 4 runs (99 atoms): 2,300 to 7,102 s each on 16 vCPUs (AMD EPYC).", "r²SCAN response to a field in VASP (again, by damped steps, as the Born charges had missed their sum rule) (99 atoms): 2,411 s on 16 vCPUs (Intel Xeon).", "r²SCAN+rVV10 force constants in VASP, 2 runs (99 atoms): 681 to 943 s each on 16 vCPUs (AMD EPYC, Intel Xeon).", "r²SCAN+rVV10 elastic constants in VASP, 4 runs (99 atoms): 921 to 1,239 s each on 16 vCPUs (AMD EPYC).", "HSE06 levels in VASP, 4 runs (99 atoms): 231 to 394 s each on 16 vCPUs (AMD EPYC).", "r²SCAN optical spectrum in VASP, 4 runs (99 atoms): 653 to 1,153 s each on 16 vCPUs (AMD EPYC).", "r²SCAN response to a field in VASP (again, by damped steps, as the Born charges had missed their sum rule), with no result, 2 runs: 3,648 to 6,321 s each on 16 vCPUs (AMD EPYC).", "r²SCAN+rVV10 elastic constants in VASP, with no result, 2 runs: 1,621 to 1,883 s each on 16 vCPUs (AMD EPYC)."]}